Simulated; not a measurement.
{"formula": "Be2Ge2As3P", "space_group": "C2", "property": "point defect", "of": {"defect": "P vacancy"}, "method": {"name": "r²SCAN supercell at one k-point, searched from several starting structures in PBEsol, corrected for its size, and set against HSE06's band edges", "program": "VASP 6.6.1, with our DFT code for the band edges and the permittivity, and pydefect 0.10.1 for the correction", "known_error": "Seven anion vacancies' levels were 0.6 eV from measured ones on average; formation energies were 0.5 eV off for Schottky and Frenkel pairs, nearly all in halides, and a like calculation of neutral oxygen vacancies was 0.8 eV off."}, "notes": ["Charges from +3 to −1 were calculated, in a supercell of 48 atoms whose images lie 10.0 Å apart. There, at one mean-value k-point, away from Γ, VASP relaxed twelve defect structures with PBEsol, and then, with r²SCAN, the best at each charge that the defect held. A relaxation stops, often at its first step in the second functional, once it is predicted to gain under 4 meV more in the first or 8 meV in the second, and that gain is counted. One that runs out of steps may have up to 50 meV left. The size correction (after Kumagai and Oba) uses a static permittivity of 11.7 to 12.0 by axis."], "caution": "Some of these results are doubtful; see the notes after them.", "structure": {"cell": {"a": 11.984, "b": 5.35, "c": 5.342, "beta": 116.46}, "sites": [["Be", "4c", 0.1216, 0, 0.8631], ["Ge", "4c", 0.1235, 0.4864, 0.379], ["As", "2a", 0, 0.7696, 0], ["As", "4c", 0.2501, 0.2428, 0.2199], ["P", "2b", 0, 0.2189, 0.5]], "relaxed_in": "r²SCAN", "starting_structure": "a calculated one from the Open Quantum Materials Database"}, "values": {"host_band_gap_eV": 1.33, "stable_charges": [0, -1], "further_charges_may_be_stable": true, "transition_levels": [{"charges": "0/-1", "above_valence_band_eV": 0.69, "below_conduction_band_eV": 0.64}], "formation_energy_with_fermi_level_at_valence_band_top_eV": {"0": 1.99, "-1": 2.67}, "formation_energy_with_fermi_level_in_mid_gap_eV": 1.99, "growth_for_these_energies": {"favours_the_defect": "most", "chemical_potentials_from_elements_at_0_K_eV": {"P": -0.61}, "in_equilibrium_with": ["elemental Ge", "solid BeGeAs₂ from the Materials Project", "solid Be₃P₂ (structure by analogy)"]}, "opposite_growth": {"chemical_potentials_from_elements_at_0_K_eV": {"P": -0.21}, "in_equilibrium_with": ["solid BeGeP₂ from the Materials Project", "solid GeAs₂ from the Materials Project", "solid BeP₂ from the Materials Project"], "adds_to_formation_energy_eV": 0.4}, "unpaired_electrons": {"0": 1, "-1": 0}, "capture_of_a_carrier": {"charge_before": -1, "captures": "hole", "zero_phonon_line_eV": 0.69, "relaxation_energy_eV": 0.18, "mean_phonon_energy_meV": 26, "huang_rhys_factor": 7.0, "classical_barrier_to_nonradiative_capture_eV": 0.35, "emission_peak_if_radiative_eV": 0.51, "emission_width_at_300_K_eV": 0.24}}, "ground_state": {"method": "r²SCAN", "program": "our DFT code", "energy_above_hull_meV_per_atom": 3, "magnetic_order": "none"}, "notes_on_the_results": {"notes": ["Aligned by the mean electrostatic potential, HSE06's valence-band top lies 0.21 eV below r²SCAN's, and its conduction-band bottom 0.18 eV above r²SCAN's, whose gap is 0.94 eV with the supercell's settings. Unless it is said below, a deep level stays put while those edges move, so its depth changes by that edge's shift.", "At a charge of +1, its 2 nearest Be (at first 2.18 Å away) move about 0.4 Å outwards, and its 2 nearest Ge (at first 2.35 Å away) move about 0.25 Å inwards. At a charge of 0, with one unpaired electron and 64% of the atoms' spin on two Ge and two As, its 2 nearest Be (at first 2.18 Å away) move about 0.3 Å outwards, and its 2 nearest Ge (at first 2.35 Å away) move about 0.3 Å inwards. At a charge of −1, its 2 nearest Be (at first 2.18 Å away) move about 0.25 Å outwards, and its 2 nearest Ge (at first 2.35 Å away) move about 0.35 Å inwards.", "These energies put the crystal 3 meV per atom above its competing phases of other formulas, which is within the functional's error, so it is taken as level with them, which narrows the chemical potentials' range or fixes them.", "At a charge of −1 the defect can capture a hole from the valence-band top, which frees 0.69 eV. The atoms then move, by 2.8 amu^½ Å in mass-weighted distance, and give 0.18 eV to phonons, so the emission peaks at 0.51 eV. By the forces that set off that motion, the phonons' mean energy is 26 meV, and so the Huang–Rhys factor is 7.0. That makes the band 0.16 eV wide at half its height in the cold, and 0.24 eV at 300 K. The two states' parabolas cross 0.35 eV up, which is the classical barrier to capture without light. Any error in HSE06's gap passes into these energies. Stiff modes rule the phonons' mean energy, so the Huang–Rhys factor is a lower bound. In our tests in GaN, this method's emission peaks were 0.15 to 0.9 eV too low.", "The energy at a charge of +1 turns on whether one of its orbitals shifts with a band edge from r²SCAN to HSE06, so neither that nor its levels are settled. Whether a charge more positive than 0 is stable isn't known, since that turns on an energy that this method can't give.", "These numbers aren't settled, and are only for information. With the Fermi level at the valence-band top, the formation energy came out at 1.72 eV at a charge of +1. Counted from the valence-band top, the runs put the level (+1/0) at 0.27 eV.", "The remaining notes are on the crystal's structure and ground state.", "At its size, the gap in r²SCAN is typically 20 to 40% too narrow, by our tests, and can be under half the real one."]}, "run_times": {"this_property": ["Our DFT code, r²SCAN single point (8 atoms, 60 k-points): 11 s on 4 vCPUs (AMD EPYC).", "Our DFT code, HSE06 single point with band energies (8 atoms, 5×5×5 k-mesh, bands at 3 k-points): 99 s on 16 vCPUs (AMD EPYC).", "Our DFT code, r²SCAN single point with band energies (8 atoms, 135 k-points, bands at 4 k-points): 16 s on 4 vCPUs (AMD EPYC).", "Our DFT code, r²SCAN DFPT Γ-point phonons, permittivity and Born charges with their ground state (8 atoms, 128 k-points, 432-point k-mesh for the density and further k-points of its own for the field's response): 1.8 min on 16 vCPUs (AMD EPYC).", "pydefect, finite-size charge corrections, 12 runs: 2 to 4 s each on 4 vCPUs (AMD EPYC), summing to 27 s.", "Its runs, timed or not, include those on the perfect crystal, and any on an element, but not those behind its hull of competing phases."]}}